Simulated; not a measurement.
{"formula": "MgTiNi2Bi2", "space_group": "I-42d", "property": "elastic stiffness", "method": {"name": "r²SCAN, from the stresses under strains of about 1% with the atoms relaxed, at 0 K", "program": "dft", "known_error": "In our tests of r²SCAN on semiconductors and insulators without moments, the bulk modulus was typically 6% from the measured one (167 crystals), and the shear modulus 4%, mostly too high (57)."}, "notes": ["The constants are the independent ones, in Voigt's notation, with x along a and y in the plane of a and b.", "The first three moduli are a polycrystal's, as Hill's means of Reuss's and Voigt's bounds, and they give the sound speeds and the Debye temperature. The hydrostatic bulk modulus is a single crystal's, in the limit of zero pressure. The minimum conductivity is Cahill's estimate of what vibrations alone would carry in the same solid fully disordered, at high temperature, and isn't the crystal's.", "An elastically stable crystal can still have unstable vibrations.", "The values leave out spin–orbit coupling.", "The remaining notes are on the crystal's structure and ground state.", "Without spin–orbit coupling, the gap in r²SCAN of a compound of Pb, Bi or Po can be far wider than the real one, as it is in PbTe and Bi₂Te₃."], "values": {"bulk_modulus_GPa": 99.6, "shear_modulus_GPa": 56.1, "young_modulus_GPa": 142, "poisson_ratio": 0.26, "elastically_stable": true, "elastic_constants_GPa": {"C11": 177, "C12": 62.3, "C13": 59.6, "C33": 180, "C44": 55.5, "C66": 52.5}, "density_g_per_cm3": 8.86, "hydrostatic_bulk_modulus_GPa": 99.6, "bulk_modulus_bounds_GPa": [99.6, 99.6], "shear_modulus_bounds_GPa": [56.1, 56.1], "universal_anisotropy_index": 0.01, "bulk_over_shear_modulus": 1.77, "young_moduli_along_x_y_z_GPa": [145, 145, 150], "linear_compressibilities_along_x_y_z_per_TPa": [3.35, 3.35, 3.34], "longitudinal_sound_speed_km_per_s": 4.44, "transverse_sound_speed_km_per_s": 2.52, "mean_sound_speed_km_per_s": 2.8, "debye_temperature_K": 312, "minimum_lattice_thermal_conductivity_W_per_m_K": 0.74}, "structure": {"cell": {"a": 6.1, "c": 12.234}, "sites": [["Mg", "4a", 0, 0, 0], ["Ti", "4b", 0, 0, 0.5], ["Ni", "8d", 0.272, 0.25, 0.125], ["Bi", "8c", 0, 0, 0.2455]], "relaxed_in": "r²SCAN", "starting_structure": "a calculated one from the Open Quantum Materials Database"}, "ground_state": {"method": "r²SCAN", "program": "dft", "energy_above_hull_meV_per_atom": 0, "magnetic_order": "none"}, "run_times": {"this_property": ["r²SCAN relaxation in a fixed cell for the elastic constants, 4 runs (12 atoms, 11×11×11 k-mesh, 5 steps): 4.0 to 8.9 min each on 16 vCPUs (AMD EPYC), summing to 25 min."]}}